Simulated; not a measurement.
{"material": "TaRu on GaSb(110)", "family": "metallic compounds on III–V and II–VI semiconductors", "design": {"semiconductor": "GaSb", "face": "(110)", "contact": "TaRu"}, "name": "TaRu on GaSb(110)", "semiconductor": "GaSb", "semiconductor_face": "(110)", "contact": "TaRu", "contact_structure": "relaxed from COD 1523017", "contact_space_group": "P4/mmm", "spin": "none, so any magnetic order is left out", "terminating_element": null, "segregated_element": null, "method": "Periodic cells of alternating semiconductor and contact, each with two interfaces and its own orientation of the contact, which takes the strain. The learned potential PET-MAD chose each cell's endings and arrangement. Our DFT code then relaxed all but the semiconductor's middle in r²SCAN (PAW, 480 eV). A barrier joins r²SCAN's Fermi level to the bulk's HSE06 band edges through the electrostatic potential in that middle, with spin–orbit coupling in the valence edge. It and the interface energy are means of the cell's two interfaces. The interface energy is against the bulk semiconductor and the strained contact, whose strain energy is the learned potential's, at the chemical potentials given, and against the pure element for any added atoms. A relaxation has settled once its forces are under 0.12 eV/Å and the next step promises under 0.03 eV, or once they are under 0.35 eV/Å and two steps have gained under 0.03 eV.", "check_against_measurements": {"summary": "This method failed its comparison with measurements on such contacts. Against 47 published barriers of cleanly laid contacts on III–V crystals, nearly all pure metals and two on an antimony-covered face, it was 0.30 eV off (root mean square), and 0.19 eV too low on average. The difference between two contacts on one crystal was 0.22 eV off, which is worse than the 0.17 eV of predicting none, though the difference between two semiconductors under one metal did beat that. These compounds, the ordered alloys and interface energies are unchecked. So these values are this method's, and aren't known to be a real contact's.", "properties": {}}, "notes": ["every interface is clean and at 0 K; the search lets the outer 3 to 4 Å of each crystal mix, which for a reactive metal can take up most or all of the contact, as that may be only 11 Å thick", "the search is short and can miss the lowest arrangement, and the barriers have no image lowering or band bending", "the k-mesh is shifted to leave out the zone's centre, so states at a band's very edge aren't sampled; a negative barrier means that the Fermi level lies in the band, and its size is rough", "VASP supplied the band edges' small steps from the k-mesh to the true extrema, and the spin–orbit shift"], "caution": "Some of these results are doubtful; see the notes after them.", "electron_barrier_eV": 0.41, "hole_barrier_eV": 0.13, "hse06_band_gap_eV": 0.54, "interface_energy_J_per_m2": 0.26, "values_are": "means over the cells", "cells_without_a_result": 0, "barrier_standard_error_eV": 0.1, "barrier_standard_error_is": "from these cells' scatter", "chemical_potentials_against_the_elements_eV": {"Ga": -0.23, "Sb": -0.23, "Ta": -0.35, "Ru": -0.35}, "cells": [{"contact_face": "(100)", "contact_strains_percent": [0.6, -4.0], "area_angstrom2": 79.8, "formula": "Ga39Ru40Sb37Ta32", "electron_barrier_eV": 0.3, "hole_barrier_eV": 0.23, "interface_energy_J_per_m2": 0.22, "k_mesh": [4, 2, 1], "largest_force_eV_per_angstrom": 0.106, "relaxation_settled": true, "thickest_mixed_layer_angstrom": 0.0, "contact_atoms": 72, "contact_atoms_over_3.6_angstrom_from_the_semiconductors": 40, "structure_from_the_learned_potential": {"lattice_angstrom": [[0.0, 6.132, 0.0], [-13.008, 0.0, 0.0], [5.622, 0.072, 40.344]], "species": ["Ru", "Ru", "Ru", "Ru", "Ru", "Ru", "Ru", "Ru", "Ta", "Ta", "Ta", "Ta", "Ta", "Ta", "Ta", "Ta", "Ru", "Ru", "Ru", "Ru", "Ru", "Ru", "Ru", "Ru", "Ga", "Ga", "Ga", "Ga", "Sb", "Sb", "Sb", "Sb", "Sb", "Sb", "Sb", "Ga", "Ga", "Ga", "Ga", "Sb", "Ga", "Ga", "Sb", "Sb", "Sb", "Sb", "Sb", "Ga", "Ga", "Ga", "Sb", "Sb", "Sb", "Ga", "Ga", "Ga", "Sb", "Sb", "Sb", "Ga", "Ga", "Ga", "Sb", "Sb", "Sb", "Ga", "Ga", "Ga", "Sb", "Sb", "Sb", "Ga", "Ga", "Ga", "Sb", "Sb", "Sb", "Ga", "Ga", "Ga", "Ga", "Ga", "Sb", "Sb", "Sb", "Ga", "Ga", "Ga", "Sb", "Sb", "Sb", "Ga", "Sb", "Ga", "Sb", "Sb", "Ga", "Ga", "Ga", "Ga", "Ru", "Ru", "Ru", "Ru", "Ru", "Ru", "Ru", "Ru", "Ta", "Ta", "Ta", "Ta", "Ta", "Ta", "Ta", "Ta", "Ru", "Ru", "Ru", "Ru", "Ru", "Ru", "Ru", "Ru", "Ta", "Ta", "Ta", "Ta", "Ta", "Ta", "Ta", "Ta", "Ru", "Ru", "Ru", "Ru", "Ru", "Ru", "Ru", "Ru", "Ta", "Ta", "Ta", "Ta", "Ta", "Ta", "Ta", "Ta"], "cartesian_positions_angstrom": [[-8.838, 0.378, -17.196], [-8.838, 3.442, -17.189], [-12.807, 0.377, -17.16], [-12.808, 3.442, -17.154], [-5.812, 3.444, -16.704], [-2.828, 3.443, -16.686], [-5.813, 0.378, -16.686], [-2.826, 0.377, -16.666], [-10.828, 1.911, -15.894], [-10.829, 4.973, -15.844], [-7.595, 1.909, -15.395], [-7.586, 4.972, -15.392], [-1.045, 1.908, -15.364], [-1.056, 4.971, -15.362], [-4.324, 4.973, -15.052], [-4.323, 1.912, -15.032], [-9.331, 0.383, -14.19], [-12.31, 0.384, -14.167], [-9.324, 3.41, -14.164], [-12.318, 3.41, -14.143], [-6.244, 3.43, -13.759], [-2.4, 3.426, -13.742], [-6.257, 0.392, -13.734], [-2.388, 0.388, -13.716], [-10.818, 4.973, -12.796], [-4.329, 5.062, -12.374], [-7.897, 5.001, -12.446], [-0.747, 4.999, -12.428], [-10.815, 1.922, -12.321], [-4.324, 1.861, -12.139], [-7.544, 1.917, -11.967], [-1.09, 1.913, -11.956], [-8.693, 4.724, -9.819], [-12.974, 4.717, -9.807], [-4.331, 4.507, -9.747], [-10.831, 3.122, -9.813], [-6.609, 3.1, -9.62], [-2.054, 3.096, -9.619], [-4.333, 6.116, -7.612], [-10.835, 1.583, -7.631], [-8.696, 0.032, -7.572], [-12.977, 0.035, -7.57], [-6.509, 1.496, -7.556], [-2.158, 1.494, -7.555], [0.0, 4.599, -5.42], [-8.672, 4.599, -5.42], [-4.336, 4.599, -5.42], [-10.84, 3.066, -5.42], [-6.504, 3.066, -5.42], [-2.168, 3.066, -5.42], [-10.84, 1.533, -3.252], [-6.504, 1.533, -3.252], [-2.168, 1.533, -3.252], [-8.672, 0.0, -3.252], [-4.336, 0.0, -3.252], [0.0, 0.0, -3.252], [-8.672, 4.599, -1.084], [-4.336, 4.599, -1.084], [0.0, 4.599, -1.084], [-6.504, 3.066, -1.084], [-2.168, 3.066, -1.084], [-10.84, 3.066, -1.084], [-6.504, 1.533, 1.084], [-2.168, 1.533, 1.084], [-10.84, 1.533, 1.084], [-4.336, 0.0, 1.084], [0.0, 0.0, 1.084], [-8.672, 0.0, 1.084], [-4.336, 4.599, 3.252], [0.0, 4.599, 3.252], [-8.672, 4.599, 3.252], [-2.168, 3.066, 3.252], [-10.84, 3.066, 3.252], [-6.504, 3.066, 3.252], [-2.168, 1.533, 5.42], [-10.84, 1.533, 5.42], [-6.504, 1.533, 5.42], [0.0, 0.0, 5.42], [-8.672, 0.0, 5.42], [-4.336, 0.0, 5.42], [-6.471, 3.1, 7.564], [-10.826, 3.128, 7.54], [-0.031, 4.536, 7.553], [-4.334, 4.617, 7.615], [-8.644, 4.622, 7.584], [-2.216, 3.009, 7.656], [-12.935, 0.023, 9.598], [-8.616, 0.135, 9.666], [-6.477, 1.73, 9.839], [-2.246, 1.371, 9.796], [-10.836, 1.634, 9.722], [-4.54, 5.948, 9.916], [-8.327, 5.007, 12.074], [-5.154, 5.053, 12.218], [-11.824, 5.057, 11.964], [-2.071, 4.951, 12.207], [-5.325, 2.009, 12.383], [-2.015, 2.036, 12.408], [-8.328, 1.97, 12.377], [-11.534, 2.004, 12.331], [-3.834, 3.517, 13.9], [-3.79, 0.462, 13.912], [-6.836, 0.434, 13.912], [-6.828, 3.541, 13.938], [-9.949, 0.406, 13.829], [-0.074, 3.515, 13.798], [-9.919, 3.515, 13.843], [-0.108, 0.425, 13.823], [-1.995, 5.042, 15.156], [-2.002, 1.981, 15.159], [-5.224, 5.058, 15.452], [-5.234, 1.98, 15.473], [-8.387, 1.98, 15.335], [-8.376, 5.052, 15.357], [-11.648, 1.964, 15.292], [-11.622, 5.038, 15.287], [-3.618, 3.519, 16.993], [-3.619, 0.448, 17.012], [-6.749, 3.524, 17.095], [-6.748, 0.452, 17.098], [-0.509, 3.514, 16.762], [-0.516, 0.451, 16.777], [-9.891, 0.45, 16.873], [-9.9, 3.52, 16.874], [-1.951, 5.046, 18.452], [-11.718, 5.052, 18.265], [-8.44, 5.048, 18.557], [-5.18, 5.053, 18.911], [-1.951, 1.982, 18.451], [-11.714, 1.982, 18.262], [-8.439, 1.983, 18.55], [-5.181, 1.987, 18.906], [-3.22, 0.447, 20.163], [-0.223, 0.45, 19.789], [-10.208, 0.45, 19.836], [-7.17, 0.448, 20.226], [-3.219, 3.515, 20.164], [-0.222, 3.516, 19.786], [-10.208, 3.516, 19.837], [-7.171, 3.514, 20.228], [-1.506, 5.046, 21.713], [-11.714, 5.052, 21.759], [-8.904, 5.046, 21.758], [-5.195, 5.048, 21.688], [-1.507, 1.979, 21.712], [-11.713, 1.981, 21.755], [-8.903, 1.978, 21.757], [-5.195, 1.981, 21.668]]}, "structure_relaxed_in_r2scan": {"lattice_angstrom": [[0.0, 6.132, 0.0], [-13.008, 0.0, 0.0], [5.974, 0.048, 40.226]], "species": ["Ru", "Ru", "Ru", "Ru", "Ru", "Ru", "Ru", "Ru", "Ta", "Ta", "Ta", "Ta", "Ta", "Ta", "Ta", "Ta", "Ru", "Ru", "Ru", "Ru", "Ru", "Ru", "Ru", "Ru", "Ga", "Ga", "Ga", "Ga", "Sb", "Sb", "Sb", "Sb", "Sb", "Sb", "Sb", "Ga", "Ga", "Ga", "Ga", "Sb", "Ga", "Ga", "Sb", "Sb", "Sb", "Sb", "Sb", "Ga", "Ga", "Ga", "Sb", "Sb", "Sb", "Ga", "Ga", "Ga", "Sb", "Sb", "Sb", "Ga", "Ga", "Ga", "Sb", "Sb", "Sb", "Ga", "Ga", "Ga", "Sb", "Sb", "Sb", "Ga", "Ga", "Ga", "Sb", "Sb", "Sb", "Ga", "Ga", "Ga", "Ga", "Ga", "Sb", "Sb", "Sb", "Ga", "Ga", "Ga", "Sb", "Sb", "Sb", "Ga", "Sb", "Ga", "Sb", "Sb", "Ga", "Ga", "Ga", "Ga", "Ru", "Ru", "Ru", "Ru", "Ru", "Ru", "Ru", "Ru", "Ta", "Ta", "Ta", "Ta", "Ta", "Ta", "Ta", "Ta", "Ru", "Ru", "Ru", "Ru", "Ru", "Ru", "Ru", "Ru", "Ta", "Ta", "Ta", "Ta", "Ta", "Ta", "Ta", "Ta", "Ru", "Ru", "Ru", "Ru", "Ru", "Ru", "Ru", "Ru", "Ta", "Ta", "Ta", "Ta", "Ta", "Ta", "Ta", "Ta"], "cartesian_positions_angstrom": [[-8.679, 0.41, -17.127], [-8.679, 3.474, -17.124], [-12.619, 0.408, -17.113], [-12.625, 3.473, -17.118], [-5.644, 3.473, -16.723], [-2.647, 3.47, -16.714], [-5.644, 0.406, -16.714], [-2.642, 0.403, -16.692], [-10.658, 1.948, -15.849], [-10.664, 5.011, -15.832], [-7.39, 1.944, -15.383], [-7.404, 5.007, -15.376], [-0.901, 1.943, -15.379], [-0.893, 5.005, -15.381], [-4.148, 4.995, -15.155], [-4.15, 1.937, -15.144], [-9.113, 0.465, -14.072], [-12.183, 0.455, -14.057], [-9.093, 3.435, -14.049], [-12.171, 3.446, -14.069], [-5.91, 3.454, -13.709], [-2.404, 3.437, -13.714], [-5.922, 0.418, -13.696], [-2.402, 0.407, -13.677], [-10.64, 5.017, -12.829], [-4.147, 5.022, -12.324], [-7.652, 5.027, -12.448], [-0.656, 5.007, -12.448], [-10.681, 1.961, -12.3], [-4.11, 1.852, -11.991], [-7.478, 1.932, -12.092], [-0.89, 1.898, -12.036], [-8.653, 4.767, -9.867], [-13.041, 4.679, -9.816], [-4.335, 4.553, -9.714], [-10.82, 3.15, -9.788], [-6.608, 3.099, -9.628], [-2.126, 3.022, -9.659], [-4.323, 6.133, -7.586], [-10.824, 1.576, -7.626], [-8.674, 0.022, -7.583], [-12.978, 0.018, -7.594], [-6.5, 1.502, -7.551], [-2.151, 1.491, -7.538], [0.0, 4.599, -5.42], [-8.672, 4.599, -5.42], [-4.336, 4.599, -5.42], [-10.84, 3.066, -5.42], [-6.504, 3.066, -5.42], [-2.168, 3.066, -5.42], [-10.84, 1.533, -3.252], [-6.504, 1.533, -3.252], [-2.168, 1.533, -3.252], [-8.672, 0.0, -3.252], [-4.336, 0.0, -3.252], [0.0, 0.0, -3.252], [-8.672, 4.599, -1.084], [-4.336, 4.599, -1.084], [0.0, 4.599, -1.084], [-6.504, 3.066, -1.084], [-2.168, 3.066, -1.084], [-10.84, 3.066, -1.084], [-6.504, 1.533, 1.084], [-2.168, 1.533, 1.084], [-10.84, 1.533, 1.084], [-4.336, 0.0, 1.084], [0.0, 0.0, 1.084], [-8.672, 0.0, 1.084], [-4.336, 4.599, 3.252], [0.0, 4.599, 3.252], [-8.672, 4.599, 3.252], [-2.168, 3.066, 3.252], [-10.84, 3.066, 3.252], [-6.504, 3.066, 3.252], [-2.168, 1.533, 5.42], [-10.84, 1.533, 5.42], [-6.504, 1.533, 5.42], [0.0, 0.0, 5.42], [-8.672, 0.0, 5.42], [-4.336, 0.0, 5.42], [-6.48, 3.091, 7.579], [-10.833, 3.077, 7.586], [-0.019, 4.523, 7.539], [-4.36, 4.656, 7.618], [-8.656, 4.59, 7.571], [-2.23, 3.077, 7.589], [-13.038, -0.014, 9.606], [-8.516, 0.072, 9.659], [-6.456, 1.765, 9.909], [-2.231, 1.484, 9.709], [-10.836, 1.5, 9.722], [-4.452, 5.972, 9.966], [-7.838, 5.06, 12.099], [-4.814, 5.046, 12.277], [-11.353, 4.943, 12.008], [-1.688, 4.978, 12.015], [-4.884, 2.01, 12.515], [-1.745, 1.99, 12.28], [-7.821, 2.004, 12.394], [-11.24, 2.034, 12.297], [-3.275, 3.532, 13.866], [-3.257, 0.448, 13.876], [-6.365, 0.44, 14.002], [-6.343, 3.564, 14.008], [-9.466, 0.443, 13.703], [-0.101, 3.493, 13.688], [-9.4, 3.569, 13.689], [-0.091, 0.402, 13.719], [-1.615, 5.047, 15.266], [-1.626, 1.974, 15.274], [-4.784, 5.063, 15.5], [-4.81, 1.993, 15.504], [-8.009, 1.995, 15.417], [-7.994, 5.066, 15.449], [-11.312, 1.984, 15.041], [-11.315, 5.052, 15.044], [-3.067, 3.52, 17.003], [-3.063, 0.451, 17.008], [-6.089, 3.536, 17.201], [-6.081, 0.458, 17.202], [0.058, 3.514, 16.723], [0.064, 0.451, 16.729], [-9.839, 0.45, 16.637], [-9.843, 3.513, 16.632], [-1.428, 5.051, 18.473], [-11.224, 5.049, 18.281], [-7.975, 5.058, 18.378], [-4.699, 5.056, 18.946], [-1.433, 1.986, 18.478], [-11.228, 1.986, 18.274], [-7.972, 1.991, 18.366], [-4.693, 1.991, 18.933], [-2.727, 0.453, 20.139], [0.283, 0.453, 19.78], [-9.685, 0.457, 19.74], [-6.636, 0.458, 20.156], [-2.727, 3.522, 20.141], [0.283, 3.515, 19.787], [-9.682, 3.517, 19.753], [-6.634, 3.523, 20.156], [-1.008, 5.057, 21.665], [-11.159, 5.062, 21.648], [-8.354, 5.059, 21.607], [-4.683, 5.056, 21.683], [-1.011, 1.985, 21.663], [-11.161, 1.975, 21.64], [-8.349, 1.984, 21.607], [-4.682, 1.989, 21.661]]}}, {"contact_face": "(001)", "contact_strains_percent": [6.7, 0.6], "area_angstrom2": 79.8, "formula": "Ga43Ru40Sb39Ta32", "electron_barrier_eV": 0.27, "hole_barrier_eV": 0.27, "interface_energy_J_per_m2": 0.18, "rough_electron_barriers_at_the_semiconductors_upper_and_lower_faces_from_the_field_in_its_middle_eV": [0.17, 0.36], "k_mesh": [4, 2, 1], "largest_force_eV_per_angstrom": 0.167, "relaxation_settled": true, "thickest_mixed_layer_angstrom": 0.0, "contact_atoms": 72, "contact_atoms_over_3.6_angstrom_from_the_semiconductors": 42, "structure_from_the_learned_potential": {"lattice_angstrom": [[0.0, 6.132, 0.0], [-13.008, 0.0, 0.0], [-5.242, -0.115, 42.489]], "species": ["Ru", "Ru", "Ru", "Ru", "Ru", "Ru", "Ru", "Ru", "Ta", "Ta", "Ta", "Ta", "Ta", "Ta", "Ta", "Ta", "Ru", "Ru", "Ru", "Ru", "Ru", "Ru", "Ru", "Ru", "Ga", "Ga", "Ga", "Ga", "Sb", "Ga", "Sb", "Sb", "Ga", "Sb", "Sb", "Sb", "Ga", "Ga", "Ga", "Sb", "Sb", "Ga", "Ga", "Sb", "Sb", "Sb", "Sb", "Ga", "Ga", "Ga", "Sb", "Sb", "Sb", "Ga", "Ga", "Ga", "Sb", "Sb", "Sb", "Ga", "Ga", "Ga", "Sb", "Sb", "Sb", "Ga", "Ga", "Ga", "Sb", "Sb", "Sb", "Ga", "Ga", "Ga", "Sb", "Sb", "Sb", "Ga", "Ga", "Ga", "Ga", "Ga", "Sb", "Ga", "Sb", "Sb", "Sb", "Sb", "Ga", "Ga", "Ga", "Sb", "Ga", "Ga", "Sb", "Ga", "Sb", "Sb", "Sb", "Sb", "Sb", "Ga", "Ga", "Ga", "Ga", "Ga", "Ru", "Ru", "Ru", "Ru", "Ru", "Ru", "Ru", "Ru", "Ta", "Ta", "Ta", "Ta", "Ta", "Ta", "Ta", "Ta", "Ru", "Ru", "Ru", "Ru", "Ru", "Ru", "Ru", "Ru", "Ta", "Ta", "Ta", "Ta", "Ta", "Ta", "Ta", "Ta", "Ru", "Ru", "Ru", "Ru", "Ru", "Ru", "Ru", "Ru", "Ta", "Ta", "Ta", "Ta", "Ta", "Ta", "Ta", "Ta"], "cartesian_positions_angstrom": [[-7.992, 3.569, -17.042], [-7.991, 0.51, -17.043], [-4.907, 3.566, -16.89], [-11.752, 3.567, -16.911], [-4.905, 0.503, -16.873], [-11.749, 0.496, -16.896], [-1.783, 3.567, -16.756], [-1.783, 0.495, -16.73], [-9.825, 2.027, -15.662], [-9.831, 5.087, -15.65], [-6.597, 5.105, -15.319], [-6.598, 2.044, -15.304], [-3.422, 2.026, -15.195], [-3.413, 5.08, -15.188], [-0.114, 5.093, -15.099], [-0.124, 2.029, -15.105], [-8.221, 3.55, -14.018], [-8.202, 0.519, -14.014], [-11.208, 3.546, -13.993], [-11.184, 0.509, -13.965], [-5.074, 3.555, -13.774], [-5.105, 0.51, -13.768], [-2.003, 3.539, -13.716], [-2.037, 0.492, -13.697], [-9.703, 5.109, -12.49], [-0.04, 5.12, -12.415], [-6.764, 5.091, -12.417], [-3.565, 5.116, -12.203], [-0.032, 1.897, -12.24], [-6.669, 2.013, -12.2], [-9.784, 2.034, -12.2], [-3.408, 2.013, -11.929], [-6.563, 3.017, -9.91], [-8.621, 4.8, -9.866], [-12.983, 4.462, -9.803], [-4.409, 4.675, -9.681], [-10.644, 3.067, -9.708], [-2.302, 3.097, -9.567], [-12.98, 6.08, -7.652], [-6.529, 1.612, -7.621], [-10.821, 1.503, -7.586], [-8.64, 0.026, -7.576], [-4.389, 0.068, -7.532], [-2.154, 1.462, -7.538], [0.0, 4.599, -5.42], [-8.672, 4.599, -5.42], [-4.336, 4.599, -5.42], [-10.84, 3.066, -5.42], [-6.504, 3.066, -5.42], [-2.168, 3.066, -5.42], [-10.84, 1.533, -3.252], [-6.504, 1.533, -3.252], [-2.168, 1.533, -3.252], [-8.672, 0.0, -3.252], [-4.336, 0.0, -3.252], [0.0, 0.0, -3.252], [-8.672, 4.599, -1.084], [-4.336, 4.599, -1.084], [0.0, 4.599, -1.084], [-6.504, 3.066, -1.084], [-2.168, 3.066, -1.084], [-10.84, 3.066, -1.084], [-6.504, 1.533, 1.084], [-2.168, 1.533, 1.084], [-10.84, 1.533, 1.084], [-4.336, 0.0, 1.084], [0.0, 0.0, 1.084], [-8.672, 0.0, 1.084], [-4.336, 4.599, 3.252], [0.0, 4.599, 3.252], [-8.672, 4.599, 3.252], [-2.168, 3.066, 3.252], [-10.84, 3.066, 3.252], [-6.504, 3.066, 3.252], [-2.168, 1.533, 5.42], [-10.84, 1.533, 5.42], [-6.504, 1.533, 5.42], [0.0, 0.0, 5.42], [-8.672, 0.0, 5.42], [-4.336, 0.0, 5.42], [-6.476, 3.102, 7.539], [-10.869, 3.106, 7.536], [-8.675, 4.593, 7.585], [-2.174, 3.033, 7.627], [-0.034, 4.614, 7.632], [-4.308, 4.619, 7.636], [-6.479, 1.499, 9.633], [-10.872, 1.534, 9.652], [-8.685, 0.075, 9.692], [-0.012, 0.001, 9.84], [-4.32, 6.107, 9.87], [-2.169, 1.544, 9.871], [-6.58, 3.129, 11.644], [-10.85, 3.167, 11.672], [-8.693, 4.718, 11.878], [-2.126, 3.096, 12.056], [-4.398, 4.553, 12.093], [-12.963, 4.684, 12.116], [-7.442, 1.853, 13.85], [-10.366, 1.897, 13.964], [-1.828, 1.94, 14.558], [-8.603, 4.969, 14.608], [-5.074, 5.03, 14.692], [-12.085, 4.993, 14.751], [-4.896, 1.958, 14.789], [-2.054, 4.993, 15.004], [-6.916, 3.427, 16.069], [-6.886, 0.379, 16.068], [-10.315, 0.378, 16.114], [-10.293, 3.452, 16.117], [-3.611, 0.406, 16.38], [-3.601, 3.45, 16.398], [-0.576, 3.452, 16.44], [-0.574, 0.402, 16.434], [-8.591, 1.92, 17.42], [-8.577, 4.987, 17.45], [-5.326, 4.985, 17.611], [-11.851, 1.927, 17.589], [-5.335, 1.926, 17.64], [-11.835, 4.988, 17.62], [-2.065, 4.993, 18.085], [-2.08, 1.926, 18.1], [-7.038, 0.395, 19.123], [-7.036, 3.451, 19.136], [-10.122, 0.399, 19.153], [-10.121, 3.447, 19.161], [-3.969, 0.39, 19.37], [-3.968, 3.456, 19.381], [-0.194, 3.45, 19.38], [-0.192, 0.396, 19.377], [-2.09, 4.987, 21.041], [-11.677, 4.987, 20.82], [-8.561, 4.987, 20.765], [-5.474, 4.986, 20.848], [-2.092, 1.921, 21.039], [-11.678, 1.921, 20.822], [-8.556, 1.92, 20.77], [-5.47, 1.918, 20.855], [-4.041, 0.384, 22.475], [-0.142, 0.39, 22.407], [-10.097, 0.389, 22.403], [-7.049, 0.386, 22.424], [-4.043, 3.453, 22.475], [-0.139, 3.455, 22.409], [-10.095, 3.454, 22.404], [-7.048, 3.454, 22.431], [-2.105, 4.984, 23.853], [-11.7, 4.987, 23.981], [-8.55, 4.988, 24.05], [-5.471, 4.984, 24.096], [-2.107, 1.92, 23.846], [-11.697, 1.919, 23.983], [-8.547, 1.915, 24.05], [-5.471, 1.912, 24.094]]}, "structure_relaxed_in_r2scan": {"lattice_angstrom": [[0.0, 6.132, 0.0], [-13.008, 0.0, 0.0], [-4.923, -0.015, 42.364]], "species": ["Ru", "Ru", "Ru", "Ru", "Ru", "Ru", "Ru", "Ru", "Ta", "Ta", "Ta", "Ta", "Ta", "Ta", "Ta", "Ta", "Ru", "Ru", "Ru", "Ru", "Ru", "Ru", "Ru", "Ru", "Ga", "Ga", "Ga", "Ga", "Sb", "Ga", "Sb", "Sb", "Ga", "Sb", "Sb", "Sb", "Ga", "Ga", "Ga", "Sb", "Sb", "Ga", "Ga", "Sb", "Sb", "Sb", "Sb", "Ga", "Ga", "Ga", "Sb", "Sb", "Sb", "Ga", "Ga", "Ga", "Sb", "Sb", "Sb", "Ga", "Ga", "Ga", "Sb", "Sb", "Sb", "Ga", "Ga", "Ga", "Sb", "Sb", "Sb", "Ga", "Ga", "Ga", "Sb", "Sb", "Sb", "Ga", "Ga", "Ga", "Ga", "Ga", "Sb", "Ga", "Sb", "Sb", "Sb", "Sb", "Ga", "Ga", "Ga", "Sb", "Ga", "Ga", "Sb", "Ga", "Sb", "Sb", "Sb", "Sb", "Sb", "Ga", "Ga", "Ga", "Ga", "Ga", "Ru", "Ru", "Ru", "Ru", "Ru", "Ru", "Ru", "Ru", "Ta", "Ta", "Ta", "Ta", "Ta", "Ta", "Ta", "Ta", "Ru", "Ru", "Ru", "Ru", "Ru", "Ru", "Ru", "Ru", "Ta", "Ta", "Ta", "Ta", "Ta", "Ta", "Ta", "Ta", "Ru", "Ru", "Ru", "Ru", "Ru", "Ru", "Ru", "Ru", "Ta", "Ta", "Ta", "Ta", "Ta", "Ta", "Ta", "Ta"], "cartesian_positions_angstrom": [[-8.716, 3.518, -17.056], [-8.714, 0.455, -17.056], [-4.866, 3.52, -16.814], [-11.787, 3.515, -16.948], [-4.861, 0.453, -16.8], [-11.778, 0.445, -16.939], [-1.866, 3.513, -16.76], [-1.846, 0.444, -16.721], [-10.075, 1.988, -15.443], [-10.047, 5.052, -15.414], [-6.845, 5.076, -15.52], [-6.853, 2.015, -15.508], [-3.537, 1.982, -15.099], [-3.541, 5.05, -15.103], [-0.214, 5.034, -15.211], [-0.222, 1.976, -15.2], [-8.528, 3.506, -13.96], [-8.516, 0.514, -13.966], [-11.571, 3.494, -13.789], [-11.561, 0.467, -13.781], [-5.356, 3.533, -13.834], [-5.414, 0.522, -13.829], [-1.744, 3.466, -13.72], [-1.737, 0.418, -13.677], [-9.905, 5.079, -12.378], [-0.138, 5.047, -12.262], [-6.969, 5.076, -12.574], [-3.662, 5.103, -12.334], [-0.252, 1.902, -11.964], [-6.837, 2.001, -12.279], [-9.905, 1.989, -12.096], [-3.599, 1.906, -12.064], [-6.605, 2.95, -9.986], [-8.673, 4.796, -9.871], [-12.995, 4.541, -9.671], [-4.38, 4.605, -9.786], [-10.704, 3.097, -9.616], [-2.233, 3.064, -9.61], [-13.006, 6.147, -7.574], [-6.516, 1.608, -7.632], [-10.822, 1.497, -7.544], [-8.639, 0.027, -7.575], [-4.392, 0.008, -7.605], [-2.192, 1.466, -7.543], [0.0, 4.599, -5.42], [-8.672, 4.599, -5.42], [-4.336, 4.599, -5.42], [-10.84, 3.066, -5.42], [-6.504, 3.066, -5.42], [-2.168, 3.066, -5.42], [-10.84, 1.533, -3.252], [-6.504, 1.533, -3.252], [-2.168, 1.533, -3.252], [-8.672, 0.0, -3.252], [-4.336, 0.0, -3.252], [0.0, 0.0, -3.252], [-8.672, 4.599, -1.084], [-4.336, 4.599, -1.084], [0.0, 4.599, -1.084], [-6.504, 3.066, -1.084], [-2.168, 3.066, -1.084], [-10.84, 3.066, -1.084], [-6.504, 1.533, 1.084], [-2.168, 1.533, 1.084], [-10.84, 1.533, 1.084], [-4.336, 0.0, 1.084], [0.0, 0.0, 1.084], [-8.672, 0.0, 1.084], [-4.336, 4.599, 3.252], [0.0, 4.599, 3.252], [-8.672, 4.599, 3.252], [-2.168, 3.066, 3.252], [-10.84, 3.066, 3.252], [-6.504, 3.066, 3.252], [-2.168, 1.533, 5.42], [-10.84, 1.533, 5.42], [-6.504, 1.533, 5.42], [0.0, 0.0, 5.42], [-8.672, 0.0, 5.42], [-4.336, 0.0, 5.42], [-6.478, 3.1, 7.541], [-10.86, 3.098, 7.541], [-8.672, 4.596, 7.596], [-2.164, 3.048, 7.613], [-0.02, 4.618, 7.627], [-4.306, 4.619, 7.625], [-6.483, 1.502, 9.637], [-10.858, 1.528, 9.659], [-8.676, 0.055, 9.727], [-0.012, 0.004, 9.834], [-4.313, 6.124, 9.839], [-2.161, 1.556, 9.838], [-6.514, 3.098, 11.683], [-10.851, 3.167, 11.682], [-8.667, 4.698, 11.928], [-2.116, 3.089, 12.034], [-4.379, 4.59, 12.05], [-12.952, 4.705, 12.112], [-7.469, 1.876, 13.857], [-10.414, 1.919, 13.988], [-1.798, 1.971, 14.554], [-8.539, 5.098, 14.626], [-4.959, 5.056, 14.662], [-12.121, 5.052, 14.761], [-4.862, 1.983, 14.706], [-2.0, 5.044, 15.009], [-6.816, 3.474, 16.032], [-6.704, 0.428, 15.996], [-10.35, 0.423, 16.125], [-10.293, 3.493, 16.121], [-3.537, 0.467, 16.279], [-3.545, 3.484, 16.284], [-0.531, 3.496, 16.395], [-0.532, 0.463, 16.383], [-8.564, 1.95, 17.398], [-8.542, 5.039, 17.403], [-5.249, 5.022, 17.558], [-11.824, 1.972, 17.635], [-5.271, 1.967, 17.589], [-11.811, 5.03, 17.648], [-2.01, 5.039, 18.067], [-2.033, 1.975, 18.074], [-7.0, 0.428, 19.053], [-7.004, 3.5, 19.08], [-10.064, 0.427, 19.161], [-10.059, 3.503, 19.158], [-3.955, 0.434, 19.293], [-3.951, 3.499, 19.298], [-0.08, 3.497, 19.375], [-0.082, 0.436, 19.37], [-2.025, 5.031, 20.809], [-11.665, 5.032, 20.903], [-8.534, 5.03, 20.726], [-5.404, 5.032, 20.757], [-2.025, 1.967, 20.812], [-11.66, 1.965, 20.896], [-8.535, 1.966, 20.723], [-5.408, 1.966, 20.762], [-3.983, 0.432, 22.364], [-0.134, 0.432, 22.378], [-10.027, 0.431, 22.376], [-7.022, 0.436, 22.279], [-3.981, 3.499, 22.362], [-0.129, 3.498, 22.379], [-10.012, 3.493, 22.376], [-6.997, 3.5, 22.329], [-2.041, 5.032, 23.572], [-11.68, 5.026, 24.111], [-8.454, 5.045, 23.99], [-5.342, 5.04, 23.96], [-2.04, 1.966, 23.562], [-11.679, 1.964, 24.091], [-8.457, 1.953, 23.988], [-5.342, 1.954, 23.966]]}}, {"contact_face": "(100)", "contact_strains_percent": [2.4, 0.6], "area_angstrom2": 106.4, "formula": "Ga56Ru50Sb58Ta40", "electron_barrier_eV": 0.34, "hole_barrier_eV": 0.2, "interface_energy_J_per_m2": 0.38, "k_mesh": [4, 2, 1], "largest_force_eV_per_angstrom": 0.113, "relaxation_settled": true, "thickest_mixed_layer_angstrom": 0.0, "contact_atoms": 90, "contact_atoms_over_3.6_angstrom_from_the_semiconductors": 52, "structure_from_the_learned_potential": {"lattice_angstrom": [[0.0, 6.132, 0.0], [-17.344, 0.0, 0.0], [-2.765, -3.08, 44.028]], "species": ["Ru", "Ru", "Ru", "Ru", "Ru", "Ru", "Ru", "Ru", "Ru", "Ru", "Ta", "Ta", "Ta", "Ta", "Ta", "Ta", "Ta", "Ta", "Ta", "Ta", "Ru", "Ru", "Ru", "Ru", "Ru", "Ru", "Ru", "Ru", "Ru", "Ru", "Ga", "Ga", "Ga", "Ga", "Sb", "Sb", "Sb", "Sb", "Sb", "Sb", "Sb", "Sb", "Sb", "Ga", "Ga", "Ga", "Ga", "Sb", "Ga", "Sb", "Ga", "Ga", "Sb", "Ga", "Sb", "Ga", "Sb", "Sb", "Ga", "Sb", "Ga", "Sb", "Ga", "Sb", "Sb", "Sb", "Sb", "Ga", "Ga", "Ga", "Ga", "Sb", "Sb", "Sb", "Sb", "Ga", "Ga", "Ga", "Ga", "Sb", "Sb", "Sb", "Sb", "Ga", "Ga", "Ga", "Ga", "Sb", "Sb", "Sb", "Sb", "Ga", "Ga", "Ga", "Ga", "Sb", "Sb", "Sb", "Sb", "Ga", "Ga", "Ga", "Ga", "Sb", "Sb", "Sb", "Sb", "Ga", "Ga", "Ga", "Ga", "Ga", "Sb", "Ga", "Sb", "Ga", "Sb", "Sb", "Ga", "Sb", "Ga", "Sb", "Ga", "Ga", "Sb", "Ga", "Sb", "Ga", "Ga", "Ga", "Ga", "Sb", "Sb", "Sb", "Sb", "Sb", "Sb", "Sb", "Sb", "Sb", "Ga", "Ga", "Ga", "Ga", "Ru", "Ru", "Ru", "Ru", "Ru", "Ru", "Ru", "Ru", "Ru", "Ru", "Ta", "Ta", "Ta", "Ta", "Ta", "Ta", "Ta", "Ta", "Ta", "Ta", "Ru", "Ru", "Ru", "Ru", "Ru", "Ru", "Ru", "Ru", "Ru", "Ru", "Ta", "Ta", "Ta", "Ta", "Ta", "Ta", "Ta", "Ta", "Ta", "Ta", "Ru", "Ru", "Ru", "Ru", "Ru", "Ru", "Ru", "Ru", "Ru", "Ru", "Ta", "Ta", "Ta", "Ta", "Ta", "Ta", "Ta", "Ta", "Ta", "Ta"], "cartesian_positions_angstrom": [[-14.297, 3.552, -19.1], [-14.303, 0.48, -19.105], [-3.279, 0.474, -19.015], [-3.277, 3.556, -19.006], [-0.086, 0.48, -19.055], [-0.085, 3.553, -19.042], [-7.366, 0.462, -18.937], [-7.371, 3.527, -18.935], [-10.431, 3.531, -18.925], [-10.431, 0.464, -18.923], [-5.247, 5.106, -17.684], [-5.252, 2.036, -17.654], [-12.45, 5.112, -17.55], [-12.468, 2.045, -17.516], [-15.803, 2.016, -17.486], [-15.789, 5.091, -17.475], [-1.82, 2.007, -17.359], [-1.829, 5.093, -17.267], [-8.83, 5.036, -17.1], [-8.816, 1.992, -17.076], [-14.142, 3.577, -16.067], [-14.13, 0.483, -16.069], [-3.595, 0.509, -16.134], [-6.659, 3.592, -16.125], [-6.652, 0.459, -16.126], [-3.575, 3.548, -16.113], [-11.015, 3.591, -16.07], [-17.352, 0.498, -16.054], [-11.024, 0.468, -16.062], [-17.406, 3.522, -16.047], [-5.238, 2.045, -14.67], [-12.402, 2.049, -14.591], [-15.757, 2.03, -14.543], [-1.946, 2.129, -14.604], [-8.804, 0.301, -14.562], [-8.807, 3.419, -14.48], [-4.993, 5.085, -14.394], [-12.554, 5.1, -14.322], [-16.294, 5.039, -14.2], [-2.13, 1.3, -12.038], [-6.345, 1.752, -11.991], [-11.026, 1.795, -11.966], [-15.127, 1.574, -11.909], [-4.455, 6.061, -11.852], [-17.191, 6.082, -11.782], [-8.698, 0.454, -11.867], [-12.944, 6.146, -11.773], [-8.674, 4.697, -9.894], [-2.164, 2.935, -9.873], [-0.012, 4.493, -9.721], [-6.496, 3.14, -9.759], [-15.162, 3.056, -9.714], [-4.282, 4.546, -9.723], [-10.859, 3.159, -9.734], [-13.04, 4.616, -9.655], [-8.663, 6.114, -7.629], [-6.513, 1.548, -7.614], [-2.161, 1.527, -7.606], [-0.018, 6.102, -7.592], [-10.807, 1.564, -7.6], [-4.327, 6.141, -7.588], [-15.192, 1.51, -7.57], [-12.991, 0.055, -7.54], [-13.008, 4.599, -5.42], [-8.672, 4.599, -5.42], [-4.336, 4.599, -5.42], [0.0, 4.599, -5.42], [-10.84, 3.066, -5.42], [-6.504, 3.066, -5.42], [-2.168, 3.066, -5.42], [-15.176, 3.066, -5.42], [-10.84, 1.533, -3.252], [-6.504, 1.533, -3.252], [-2.168, 1.533, -3.252], [-15.176, 1.533, -3.252], [-8.672, 0.0, -3.252], [-4.336, 0.0, -3.252], [0.0, 0.0, -3.252], [-13.008, 0.0, -3.252], [-8.672, 4.599, -1.084], [-4.336, 4.599, -1.084], [0.0, 4.599, -1.084], [-13.008, 4.599, -1.084], [-6.504, 3.066, -1.084], [-2.168, 3.066, -1.084], [-15.176, 3.066, -1.084], [-10.84, 3.066, -1.084], [-6.504, 1.533, 1.084], [-2.168, 1.533, 1.084], [-15.176, 1.533, 1.084], [-10.84, 1.533, 1.084], [-4.336, 0.0, 1.084], [0.0, 0.0, 1.084], [-13.008, 0.0, 1.084], [-8.672, 0.0, 1.084], [-4.336, 4.599, 3.252], [0.0, 4.599, 3.252], [-13.008, 4.599, 3.252], [-8.672, 4.599, 3.252], [-2.168, 3.066, 3.252], [-15.176, 3.066, 3.252], [-10.84, 3.066, 3.252], [-6.504, 3.066, 3.252], [-2.168, 1.533, 5.42], [-15.176, 1.533, 5.42], [-10.84, 1.533, 5.42], [-6.504, 1.533, 5.42], [0.0, 0.0, 5.42], [-13.008, 0.0, 5.42], [-8.672, 0.0, 5.42], [-4.336, 0.0, 5.42], [-10.857, 3.12, 7.541], [-8.656, 4.573, 7.569], [-2.174, 3.073, 7.588], [-13.041, 4.628, 7.601], [-6.484, 3.033, 7.592], [-4.341, 4.591, 7.606], [-17.334, 4.612, 7.614], [-15.184, 3.046, 7.629], [-10.809, 1.543, 9.654], [-12.992, 0.091, 9.736], [-2.224, 1.477, 9.724], [-8.687, 6.116, 9.714], [-0.012, 0.071, 9.76], [-6.493, 1.419, 9.718], [-4.341, 5.995, 9.874], [-15.177, 1.626, 9.894], [-10.895, 3.068, 11.775], [-6.656, 3.002, 11.781], [-15.146, 3.522, 11.858], [-2.044, 2.99, 11.851], [-8.714, 4.628, 11.906], [-12.812, 4.85, 11.964], [-0.153, 4.818, 11.996], [-4.373, 4.354, 12.036], [-7.546, 1.966, 14.202], [-11.294, 2.016, 14.319], [-1.509, 2.005, 14.39], [-15.038, 0.346, 14.47], [-15.04, 3.358, 14.557], [-4.558, 5.186, 14.602], [-8.077, 5.087, 14.534], [-11.442, 5.098, 14.588], [-1.264, 5.097, 14.669], [-6.428, 0.445, 16.048], [-6.476, 3.554, 16.054], [-12.818, 3.517, 16.063], [-12.832, 0.506, 16.073], [-2.922, 0.468, 16.116], [-17.189, 3.509, 16.122], [-17.18, 0.509, 16.121], [-2.902, 3.561, 16.136], [-9.7, 3.53, 16.064], [-9.697, 0.493, 16.068], [-15.031, 5.048, 17.074], [-15.017, 1.961, 17.098], [-4.67, 2.013, 17.272], [-4.68, 5.06, 17.365], [-8.048, 2.01, 17.473], [-8.039, 5.068, 17.485], [-11.375, 5.091, 17.515], [-11.388, 2.026, 17.546], [-1.251, 5.086, 17.652], [-1.256, 2.023, 17.68], [-13.416, 3.516, 18.923], [-13.416, 0.45, 18.926], [-16.478, 0.447, 18.933], [-16.482, 3.514, 18.935], [-6.413, 0.471, 19.043], [-6.413, 3.53, 19.056], [-3.225, 0.475, 19.01], [-3.223, 3.525, 19.02], [-9.544, 0.468, 19.1], [-9.54, 3.527, 19.102], [-14.97, 1.978, 20.417], [-11.611, 1.971, 20.386], [-8.11, 1.995, 20.827], [-4.72, 1.995, 20.461], [-1.118, 1.981, 20.433], [-14.969, 5.042, 20.415], [-11.61, 5.037, 20.365], [-8.111, 5.062, 20.831], [-4.716, 5.062, 20.474], [-1.121, 5.046, 20.42], [-16.47, 3.513, 21.985], [-13.305, 3.508, 22.013], [-10.145, 3.513, 22.042], [-6.18, 3.523, 22.069], [-3.088, 3.525, 21.963], [-16.471, 0.442, 21.985], [-13.305, 0.437, 22.013], [-10.144, 0.443, 22.042], [-6.181, 0.462, 22.069], [-3.087, 0.464, 21.963], [-15.002, 1.968, 23.639], [-11.639, 1.978, 23.612], [-8.148, 1.98, 23.592], [-4.544, 1.995, 23.574], [-1.158, 1.999, 23.202], [-15.002, 5.033, 23.661], [-11.639, 5.042, 23.614], [-8.145, 5.044, 23.607], [-4.547, 5.062, 23.561], [-1.158, 5.066, 23.198]]}, "structure_relaxed_in_r2scan": {"lattice_angstrom": [[0.0, 6.132, 0.0], [-17.344, 0.0, 0.0], [-2.7, -3.069, 43.918]], "species": ["Ru", "Ru", "Ru", "Ru", "Ru", "Ru", "Ru", "Ru", "Ru", "Ru", "Ta", "Ta", "Ta", "Ta", "Ta", "Ta", "Ta", "Ta", "Ta", "Ta", "Ru", "Ru", "Ru", "Ru", "Ru", "Ru", "Ru", "Ru", "Ru", "Ru", "Ga", "Ga", "Ga", "Ga", "Sb", "Sb", "Sb", "Sb", "Sb", "Sb", "Sb", "Sb", "Sb", "Ga", "Ga", "Ga", "Ga", "Sb", "Ga", "Sb", "Ga", "Ga", "Sb", "Ga", "Sb", "Ga", "Sb", "Sb", "Ga", "Sb", "Ga", "Sb", "Ga", "Sb", "Sb", "Sb", "Sb", "Ga", "Ga", "Ga", "Ga", "Sb", "Sb", "Sb", "Sb", "Ga", "Ga", "Ga", "Ga", "Sb", "Sb", "Sb", "Sb", "Ga", "Ga", "Ga", "Ga", "Sb", "Sb", "Sb", "Sb", "Ga", "Ga", "Ga", "Ga", "Sb", "Sb", "Sb", "Sb", "Ga", "Ga", "Ga", "Ga", "Sb", "Sb", "Sb", "Sb", "Ga", "Ga", "Ga", "Ga", "Ga", "Sb", "Ga", "Sb", "Ga", "Sb", "Sb", "Ga", "Sb", "Ga", "Sb", "Ga", "Ga", "Sb", "Ga", "Sb", "Ga", "Ga", "Ga", "Ga", "Sb", "Sb", "Sb", "Sb", "Sb", "Sb", "Sb", "Sb", "Sb", "Ga", "Ga", "Ga", "Ga", "Ru", "Ru", "Ru", "Ru", "Ru", "Ru", "Ru", "Ru", "Ru", "Ru", "Ta", "Ta", "Ta", "Ta", "Ta", "Ta", "Ta", "Ta", "Ta", "Ta", "Ru", "Ru", "Ru", "Ru", "Ru", "Ru", "Ru", "Ru", "Ru", "Ru", "Ta", "Ta", "Ta", "Ta", "Ta", "Ta", "Ta", "Ta", "Ta", "Ta", "Ru", "Ru", "Ru", "Ru", "Ru", "Ru", "Ru", "Ru", "Ru", "Ru", "Ta", "Ta", "Ta", "Ta", "Ta", "Ta", "Ta", "Ta", "Ta", "Ta"], "cartesian_positions_angstrom": [[-14.12, 3.544, -19.046], [-14.121, 0.479, -19.052], [-3.341, 0.476, -18.972], [-3.346, 3.543, -18.963], [-0.088, 0.478, -19.009], [-0.084, 3.543, -19.007], [-7.458, 0.466, -18.854], [-7.464, 3.533, -18.849], [-10.721, 3.533, -18.878], [-10.721, 0.473, -18.879], [-5.28, 5.08, -17.741], [-5.292, 2.013, -17.671], [-12.553, 5.086, -17.414], [-12.558, 2.015, -17.376], [-15.824, 2.011, -17.494], [-15.806, 5.078, -17.489], [-1.818, 1.997, -17.329], [-1.838, 5.079, -17.259], [-8.903, 5.045, -17.06], [-8.865, 1.987, -17.034], [-14.195, 3.592, -15.928], [-14.2, 0.452, -15.942], [-3.657, 0.495, -16.116], [-6.692, 3.592, -16.09], [-6.692, 0.418, -16.095], [-3.64, 3.535, -16.081], [-11.073, 3.572, -16.012], [-17.341, 0.5, -16.034], [-11.058, 0.454, -16.02], [-17.366, 3.511, -16.01], [-5.299, 2.023, -14.654], [-12.372, 2.036, -14.465], [-15.805, 2.019, -14.485], [-1.92, 2.124, -14.592], [-8.839, 0.308, -14.491], [-8.864, 3.439, -14.421], [-5.039, 5.062, -14.376], [-12.565, 5.07, -14.238], [-16.126, 5.046, -14.213], [-2.121, 1.27, -12.074], [-6.305, 1.797, -11.999], [-11.057, 1.783, -11.931], [-15.168, 1.638, -11.881], [-4.463, 6.035, -11.884], [-17.15, 6.074, -11.764], [-8.662, 0.505, -11.808], [-13.01, 6.171, -11.725], [-8.666, 4.7, -9.883], [-2.174, 2.909, -9.901], [-0.036, 4.489, -9.709], [-6.473, 3.158, -9.745], [-15.188, 3.071, -9.66], [-4.265, 4.564, -9.726], [-10.876, 3.196, -9.719], [-13.068, 4.628, -9.627], [-8.661, 6.117, -7.622], [-6.509, 1.545, -7.619], [-2.165, 1.541, -7.613], [-0.038, 6.107, -7.587], [-10.806, 1.569, -7.606], [-4.317, 6.146, -7.585], [-15.202, 1.5, -7.554], [-12.993, 0.069, -7.524], [-13.008, 4.599, -5.42], [-8.672, 4.599, -5.42], [-4.336, 4.599, -5.42], [0.0, 4.599, -5.42], [-10.84, 3.066, -5.42], [-6.504, 3.066, -5.42], [-2.168, 3.066, -5.42], [-15.176, 3.066, -5.42], [-10.84, 1.533, -3.252], [-6.504, 1.533, -3.252], [-2.168, 1.533, -3.252], [-15.176, 1.533, -3.252], [-8.672, 0.0, -3.252], [-4.336, 0.0, -3.252], [0.0, 0.0, -3.252], [-13.008, 0.0, -3.252], [-8.672, 4.599, -1.084], [-4.336, 4.599, -1.084], [0.0, 4.599, -1.084], [-13.008, 4.599, -1.084], [-6.504, 3.066, -1.084], [-2.168, 3.066, -1.084], [-15.176, 3.066, -1.084], [-10.84, 3.066, -1.084], [-6.504, 1.533, 1.084], [-2.168, 1.533, 1.084], [-15.176, 1.533, 1.084], [-10.84, 1.533, 1.084], [-4.336, 0.0, 1.084], [0.0, 0.0, 1.084], [-13.008, 0.0, 1.084], [-8.672, 0.0, 1.084], [-4.336, 4.599, 3.252], [0.0, 4.599, 3.252], [-13.008, 4.599, 3.252], [-8.672, 4.599, 3.252], [-2.168, 3.066, 3.252], [-15.176, 3.066, 3.252], [-10.84, 3.066, 3.252], [-6.504, 3.066, 3.252], [-2.168, 1.533, 5.42], [-15.176, 1.533, 5.42], [-10.84, 1.533, 5.42], [-6.504, 1.533, 5.42], [0.0, 0.0, 5.42], [-13.008, 0.0, 5.42], [-8.672, 0.0, 5.42], [-4.336, 0.0, 5.42], [-10.858, 3.135, 7.524], [-8.648, 4.566, 7.553], [-2.189, 3.08, 7.584], [-13.044, 4.635, 7.605], [-6.469, 3.041, 7.586], [-4.341, 4.606, 7.612], [-17.341, 4.611, 7.618], [-15.189, 3.05, 7.622], [-10.783, 1.561, 9.625], [-12.976, 0.129, 9.717], [-2.242, 1.497, 9.724], [-8.664, 6.136, 9.658], [-0.034, 0.091, 9.745], [-6.47, 1.422, 9.708], [-4.333, 5.975, 9.899], [-15.186, 1.632, 9.882], [-10.843, 3.104, 11.722], [-6.703, 3.009, 11.761], [-15.191, 3.571, 11.804], [-2.045, 2.969, 11.882], [-8.686, 4.703, 11.878], [-12.796, 4.848, 11.929], [-0.202, 4.862, 11.999], [-4.387, 4.335, 12.071], [-7.731, 1.981, 14.209], [-11.291, 2.003, 14.234], [-1.472, 1.996, 14.372], [-14.992, 0.372, 14.417], [-15.017, 3.372, 14.486], [-4.595, 5.192, 14.588], [-8.052, 5.086, 14.482], [-11.485, 5.102, 14.461], [-1.212, 5.089, 14.651], [-6.492, 0.446, 16.006], [-6.516, 3.566, 16.03], [-12.798, 3.52, 16.015], [-12.785, 0.505, 16.009], [-2.872, 0.469, 16.077], [-17.163, 3.484, 16.091], [-17.163, 0.526, 16.086], [-2.854, 3.561, 16.112], [-9.655, 3.516, 15.938], [-9.664, 0.524, 15.924], [-14.993, 5.052, 17.029], [-14.952, 1.978, 17.056], [-4.675, 2.013, 17.255], [-4.694, 5.063, 17.325], [-8.051, 2.011, 17.485], [-8.033, 5.076, 17.49], [-11.299, 5.081, 17.372], [-11.305, 2.019, 17.409], [-1.22, 5.08, 17.667], [-1.232, 2.014, 17.737], [-13.136, 3.537, 18.874], [-13.135, 0.466, 18.874], [-16.39, 0.466, 18.844], [-16.398, 3.53, 18.849], [-6.428, 0.476, 19.003], [-6.425, 3.543, 19.005], [-3.166, 0.476, 18.959], [-3.171, 3.541, 18.968], [-9.738, 0.477, 19.041], [-9.739, 3.544, 19.047], [-14.874, 2.001, 20.244], [-11.556, 2.002, 20.481], [-8.106, 2.01, 20.777], [-4.69, 2.006, 20.404], [-1.08, 2.007, 20.46], [-14.877, 5.066, 20.241], [-11.556, 5.07, 20.466], [-8.109, 5.076, 20.792], [-4.688, 5.075, 20.418], [-1.079, 5.072, 20.427], [-16.386, 3.539, 21.85], [-13.279, 3.538, 21.957], [-10.171, 3.539, 22.064], [-6.171, 3.538, 21.994], [-3.042, 3.538, 21.919], [-16.385, 0.469, 21.849], [-13.279, 0.467, 21.957], [-10.173, 0.469, 22.064], [-6.173, 0.476, 21.996], [-3.04, 0.476, 21.918], [-15.002, 2.002, 23.433], [-11.683, 2.001, 23.67], [-8.133, 2.006, 23.452], [-4.524, 2.005, 23.509], [-1.107, 2.007, 23.136], [-15.001, 5.069, 23.448], [-11.68, 5.065, 23.673], [-8.134, 5.071, 23.485], [-4.526, 5.074, 23.495], [-1.105, 5.073, 23.121]]}}, {"contact_face": "(101)", "contact_strains_percent": [0.6, -4.8], "area_angstrom2": 53.2, "formula": "Ga24Ru25Sb24Ta21", "electron_barrier_eV": 0.71, "hole_barrier_eV": -0.17, "interface_energy_J_per_m2": 0.26, "rough_electron_barriers_at_the_semiconductors_upper_and_lower_faces_from_the_field_in_its_middle_eV": [1.0, 0.42], "k_mesh": [4, 4, 1], "largest_force_eV_per_angstrom": 0.066, "relaxation_settled": true, "thickest_mixed_layer_angstrom": 2.0, "contact_atoms": 46, "contact_atoms_over_3.6_angstrom_from_the_semiconductors": 22, "structure_from_the_learned_potential": {"lattice_angstrom": [[4.336, 6.132, 0.0], [-4.336, 6.132, 0.0], [0.323, 3.28, 39.566]], "species": ["Ta", "Ta", "Ta", "Ta", "Ru", "Ru", "Ru", "Ru", "Ru", "Ru", "Ru", "Ru", "Ta", "Ga", "Ta", "Ta", "Ru", "Ga", "Sb", "Sb", "Sb", "Sb", "Ga", "Ga", "Ga", "Ga", "Sb", "Sb", "Sb", "Sb", "Ga", "Ga", "Sb", "Sb", "Ga", "Ga", "Sb", "Sb", "Ga", "Ga", "Sb", "Sb", "Ga", "Ga", "Sb", "Sb", "Ga", "Ga", "Sb", "Sb", "Ga", "Ga", "Sb", "Sb", "Ga", "Ga", "Ga", "Ga", "Sb", "Sb", "Sb", "Sb", "Ta", "Ta", "Ga", "Ga", "Ru", "Ru", "Ru", "Ru", "Ta", "Ta", "Ru", "Ru", "Ru", "Ru", "Ta", "Ta", "Ru", "Ru", "Ru", "Ru", "Ta", "Ta", "Ta", "Ta", "Ru", "Ru", "Ru", "Ru", "Ta", "Ta", "Ta", "Ta"], "cartesian_positions_angstrom": [[-1.724, 4.69, -16.573], [2.515, 7.849, -16.4], [2.431, 4.694, -16.294], [-1.835, 7.666, -16.356], [0.403, 6.255, -16.239], [0.3, 9.325, -16.405], [0.429, 3.12, -16.185], [-4.01, 6.214, -16.364], [-1.861, 3.136, -14.302], [2.61, 6.214, -14.217], [-1.84, 6.173, -14.231], [-1.727, 9.258, -14.132], [0.369, 7.756, -14.006], [0.276, 4.56, -13.958], [0.43, 10.817, -14.095], [0.374, 1.615, -13.873], [0.508, 6.167, -12.118], [2.613, 4.786, -12.073], [2.52, 7.954, -11.912], [-1.805, 7.573, -11.831], [-0.018, 10.774, -9.892], [0.093, 4.728, -9.872], [-2.105, 3.241, -9.668], [-2.153, 9.19, -9.57], [4.289, 6.114, -7.644], [0.041, 6.11, -7.612], [2.165, 7.707, -7.595], [-2.167, 7.581, -7.518], [0.0, 10.731, -5.42], [0.0, 4.599, -5.42], [-2.168, 9.198, -5.42], [-2.168, 3.066, -5.42], [-2.168, 7.665, -3.252], [2.168, 7.665, -3.252], [0.0, 0.0, -3.252], [0.0, 6.132, -3.252], [0.0, 10.731, -1.084], [0.0, 4.599, -1.084], [-2.168, 9.198, -1.084], [-2.168, 3.066, -1.084], [-2.168, 7.665, 1.084], [2.168, 7.665, 1.084], [-4.336, 6.132, 1.084], [0.0, 6.132, 1.084], [0.0, 10.731, 3.252], [0.0, 4.599, 3.252], [2.168, 3.066, 3.252], [-2.168, 3.066, 3.252], [-2.168, 7.665, 5.42], [2.168, 7.665, 5.42], [-4.336, 6.132, 5.42], [0.0, 6.132, 5.42], [-0.005, 10.699, 7.545], [-0.005, 4.567, 7.544], [-2.173, 9.143, 7.67], [2.162, 9.142, 7.672], [-0.008, 0.221, 9.487], [-0.009, 6.346, 9.494], [-2.174, 7.816, 9.951], [2.16, 7.814, 9.954], [-0.028, 4.879, 11.887], [-0.027, 11.05, 11.89], [2.14, 4.91, 13.797], [-2.195, 4.91, 13.798], [-2.203, 7.954, 13.832], [2.147, 7.954, 13.826], [-0.027, 9.493, 14.15], [-0.027, 3.341, 14.165], [-0.026, 6.436, 14.156], [-0.028, 0.321, 14.171], [-0.021, 11.052, 16.164], [-0.019, 4.892, 16.163], [-2.19, 3.366, 16.284], [2.14, 3.393, 16.272], [-2.197, 6.424, 16.281], [2.147, 6.452, 16.299], [0.001, 7.973, 16.188], [-0.048, 1.842, 16.283], [-0.047, 9.509, 18.38], [0.095, 0.286, 18.576], [0.095, 3.387, 18.568], [-0.047, 6.43, 18.383], [2.204, 5.035, 18.574], [2.158, 7.972, 18.758], [-2.13, 4.776, 18.564], [-2.094, 7.971, 18.507], [-1.971, 9.522, 20.683], [2.71, 6.4, 21.079], [-1.624, 3.394, 21.07], [-1.975, 6.409, 20.675], [0.38, 5.182, 20.882], [0.378, 7.961, 20.856], [0.372, 10.755, 20.879], [0.36, 1.841, 20.878]]}, "structure_relaxed_in_r2scan": {"lattice_angstrom": [[4.336, 6.132, 0.0], [-4.336, 6.132, 0.0], [0.148, 3.156, 39.547]], "species": ["Ta", "Ta", "Ta", "Ta", "Ru", "Ru", "Ru", "Ru", "Ru", "Ru", "Ru", "Ru", "Ta", "Ga", "Ta", "Ta", "Ru", "Ga", "Sb", "Sb", "Sb", "Sb", "Ga", "Ga", "Ga", "Ga", "Sb", "Sb", "Sb", "Sb", "Ga", "Ga", "Sb", "Sb", "Ga", "Ga", "Sb", "Sb", "Ga", "Ga", "Sb", "Sb", "Ga", "Ga", "Sb", "Sb", "Ga", "Ga", "Sb", "Sb", "Ga", "Ga", "Sb", "Sb", "Ga", "Ga", "Ga", "Ga", "Sb", "Sb", "Sb", "Sb", "Ta", "Ta", "Ga", "Ga", "Ru", "Ru", "Ru", "Ru", "Ta", "Ta", "Ru", "Ru", "Ru", "Ru", "Ta", "Ta", "Ru", "Ru", "Ru", "Ru", "Ta", "Ta", "Ta", "Ta", "Ru", "Ru", "Ru", "Ru", "Ta", "Ta", "Ta", "Ta"], "cartesian_positions_angstrom": [[-1.678, 4.806, -16.597], [2.566, 7.968, -16.417], [2.459, 4.824, -16.312], [-1.78, 7.801, -16.38], [0.423, 6.396, -16.233], [0.349, 9.449, -16.369], [0.454, 3.236, -16.186], [-3.959, 6.345, -16.321], [-1.82, 3.28, -14.283], [2.665, 6.343, -14.186], [-1.822, 6.329, -14.225], [-1.682, 9.39, -14.084], [0.414, 7.88, -14.001], [0.35, 4.758, -14.012], [0.464, 10.951, -14.133], [0.399, 1.783, -13.881], [0.566, 6.298, -12.056], [2.65, 4.904, -12.037], [2.604, 8.052, -11.934], [-1.769, 7.686, -11.844], [-0.071, 10.774, -9.873], [0.084, 4.72, -9.906], [-2.138, 3.26, -9.646], [-2.207, 9.189, -9.5], [4.26, 6.119, -7.61], [0.038, 6.08, -7.608], [2.138, 7.704, -7.596], [-2.175, 7.542, -7.501], [0.0, 10.731, -5.42], [0.0, 4.599, -5.42], [-2.168, 9.198, -5.42], [-2.168, 3.066, -5.42], [-2.168, 7.665, -3.252], [2.168, 7.665, -3.252], [0.0, 0.0, -3.252], [0.0, 6.132, -3.252], [0.0, 10.731, -1.084], [0.0, 4.599, -1.084], [-2.168, 9.198, -1.084], [-2.168, 3.066, -1.084], [-2.168, 7.665, 1.084], [2.168, 7.665, 1.084], [-4.336, 6.132, 1.084], [0.0, 6.132, 1.084], [0.0, 10.731, 3.252], [0.0, 4.599, 3.252], [2.168, 3.066, 3.252], [-2.168, 3.066, 3.252], [-2.168, 7.665, 5.42], [2.168, 7.665, 5.42], [-4.336, 6.132, 5.42], [0.0, 6.132, 5.42], [0.0, 10.7, 7.544], [0.002, 4.566, 7.544], [-2.167, 9.13, 7.657], [2.168, 9.133, 7.655], [0.001, 0.229, 9.488], [0.004, 6.353, 9.496], [-2.163, 7.858, 9.984], [2.17, 7.86, 9.978], [0.003, 4.915, 11.864], [0.007, 11.092, 11.866], [2.175, 4.922, 13.79], [-2.162, 4.92, 13.792], [-2.171, 7.973, 13.932], [2.181, 7.972, 13.901], [0.012, 9.553, 14.17], [-0.001, 3.402, 14.179], [0.011, 6.403, 14.18], [-0.001, 0.288, 14.189], [0.01, 11.053, 16.207], [0.014, 4.914, 16.204], [-2.149, 3.39, 16.303], [2.167, 3.401, 16.268], [-2.169, 6.434, 16.277], [2.187, 6.446, 16.317], [0.031, 7.986, 16.189], [-0.004, 1.855, 16.26], [-0.025, 9.518, 18.409], [0.082, 0.316, 18.536], [0.088, 3.387, 18.538], [-0.025, 6.448, 18.414], [2.203, 5.023, 18.595], [2.155, 7.984, 18.772], [-2.125, 4.811, 18.579], [-2.086, 7.986, 18.525], [-2.021, 9.53, 20.725], [2.637, 6.432, 21.06], [-1.705, 3.397, 21.047], [-2.041, 6.426, 20.698], [0.306, 5.179, 20.869], [0.312, 7.965, 20.836], [0.303, 10.787, 20.844], [0.294, 1.853, 20.878]]}}], "notes_on_the_results": {"notes": ["the chemical potentials given are in the middle of the range that the two crystals allow; the search could add or remove atoms at those, as if from a reservoir, and the interface energy includes what that gained; had the two crystals been their only source, with pure elements left over, the same cells would give about 0.6 J/m², or less if those elements reacted in turn", "at electron barriers under 0.20 eV the Fermi level is inside r²SCAN's own conduction band, whose electrons may hold the barrier up", "at hole barriers under −0.07 eV the Fermi level is inside r²SCAN's own valence band, whose holes may hold the barrier up", "in 1 of its 4 cells the two crystals have mixed, so the interface isn't abrupt: the barrier there is that of the mixed layer found, and not of the contact's own crystal and face, and the interface energy includes the heat of that reaction, as far as this thin cell and short search let it go", "the learned potential has this contact's own cell up to 4% from r²SCAN's, so its choice of cells, and the strain energy that the interface energy rests on, are less sure", "the calculated gap is 0.2 to 0.4 eV narrower than the measured one"]}, "run_times": ["structure search with the learned potential PET-MAD, 6 runs (94 to 204 atoms): 547 to 1,109 s each on 16 vCPUs (AMD EPYC).", "r²SCAN relaxation in our DFT code, 3 runs (94 to 154 atoms): 120 to 1,402 s each on 16 vCPUs (AMD EPYC, Intel Xeon).", "r²SCAN single point in our DFT code (148 atoms): 1,212 s on 16 vCPUs (Intel Xeon).", "r²SCAN single point in our DFT code, 2 runs (154 to 204 atoms): 88 to 293 s each on 60 vCPUs (AMD EPYC).", "r²SCAN relaxation in our DFT code (204 atoms): 571 s on 60 vCPUs (AMD EPYC).", "r²SCAN single point in our DFT code (94 atoms): 170 s on 16 vCPUs (Intel Xeon)."]}